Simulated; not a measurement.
{"formula": "Ba3In2PuO9", "space_group": "P-3m1", "property": "orbital make-up of the electronic states", "method": {"name": "r²SCAN+U (U = 1 eV on Pu), with Löwdin's projections of the states", "program": "dft", "known_error": "We haven't tested it with a U on an f shell, and without a U another choice of orbitals often changes a share by 10 to 60% of itself, and typically moves a centre by 0.1 eV, or by 0.3 for an early metal's d and 0.7 for a metal's p."}, "notes": ["The DFT code projects the states on free atoms' orbitals, made orthogonal by Löwdin's method, and our own script averages over energy, so counts and shares are approximate.", "A shell's centre is the mean energy of the middle 80% of its filled states, over all its element's atoms, and its marks are the means around their 10% and 90% points. Its count includes its share of the bonds, so a formally empty shell has one too.", "What a shell has below the lowest energy that is counted, as in the 2s bands of N, O and F, is left out, so its count can be short.", "Energies are from the valence-band top, and states are counted down to −12 eV, or −17 for Ba 5p and In 5s. A shell may have gaps between its marks, so its centre is a mean and needn't be a level. Weight in a distant band can pull a mark far out, and the centre too.", "The U lowers the filled states of the shell that it acts on and raises the empty ones, so these figures depend on its size.", "In reality the 5f states of Pu are much changed by spin–orbit coupling and by correlation, which are left out, so their figures are only a rough guide.", "The shares of the highest filled and the lowest empty state are means over any states that are degenerate with them. Those within 0.3 eV can differ, since a flatter band nearby can outweigh that state.", "The rest of the states lies in shells that aren't named, such as most elements' outer s, or in no orbital, as between the atoms. Most metals' empty p shells aren't projected on, so their neighbours' counts and shares take in part of that weight.", "The empty d shell of Ba is projected on for the shares, and not for the counts.", "The d shells of Ba and Pu are wide enough to take in part of the neighbours' states, so their weight in the filled states can be too high.", "These states are calculated without spin–orbit coupling, which would split Ba 5p and In 5p.", "The remaining notes are on the crystal's structure and ground state.", "With spin–orbit coupling a gap in r²SCAN+U is usually too narrow, so it needn't be nearer the real one than the gap without.", "r²SCAN+U can choose the wrong magnetic order, or give one to a crystal that really has none."], "caution": "The crystal's structure or ground state is in some doubt; see the notes after the results.", "structure": {"cell": {"a": 5.991, "c": 7.393}, "sites": [["Ba", "1a", 0, 0, 0], ["Ba", "2d", "1/3", "2/3", 0.3061], ["In", "2d", "1/3", "2/3", 0.8392], ["Pu", "1b", 0, 0, 0.5], ["O", "3e", 0.5, 0, 0], ["O", "6i", 0.1619, 0.8381, 0.6619]], "relaxed_in": "r²SCAN+U (U = 1 eV on Pu)", "starting_structure": "a calculated one from the Alexandria database"}, "values": {"filled_shells": {"Ba 5p": {"electrons_per_atom": 5.9, "centre_eV": -11.09, "lower_mark_eV": -11.3, "upper_mark_eV": -10.5}, "In 5s": {"electrons_per_atom": 0.6, "centre_eV": -5.19, "lower_mark_eV": -8.2, "upper_mark_eV": -3.0}, "In 5p": {"electrons_per_atom": 0.8, "centre_eV": -3.27, "lower_mark_eV": -6.7, "upper_mark_eV": -1.3}, "Pu 6d": {"electrons_per_atom": 1.8, "centre_eV": -3.54, "lower_mark_eV": -7.2, "upper_mark_eV": -2.8}, "Pu 5f": {"electrons_per_atom": 4.7, "centre_eV": -2.14, "lower_mark_eV": -3.4, "upper_mark_eV": -0.4}, "O 2p": {"electrons_per_atom": 4.9, "centre_eV": -2.07, "lower_mark_eV": -4.2, "upper_mark_eV": -0.6}}, "shares_within_0.3_eV_of_the_valence_band_top_percent": {"O 2p": 73, "Pu 5f": 21, "Ba 5d": 2, "the rest": 3}, "shares_within_0.3_eV_of_the_conduction_band_bottom_percent": {"Pu 5f": 77, "O 2p": 18, "Ba 5d": 2, "In 5p": 1, "the rest": 3}, "shares_of_the_highest_filled_state_percent": {"O 2p": 56, "Pu 5f": 40, "Ba 5d": 1, "the rest": 2}, "shares_of_the_lowest_empty_state_percent": {"Pu 5f": 64, "O 2p": 21, "In 5s": 4, "In 5p": 3, "the rest": 8}}, "ground_state": {"method": "r²SCAN+U", "program": "dft", "energy_above_hull_meV_per_atom": 0, "magnetic_order": "antiferromagnetic"}, "notes_on_the_results": {"notes": ["The highest energy at which Ba 5p holds most of the states is −10.85 eV, and the next band begins 4.70 eV above that.", "The remaining notes are on the crystal's structure and ground state.", "The ground state's moments on plutonium are the spins alone, without the orbital moments that spin–orbit coupling brings. The real moments on plutonium, and their order, may be quite different, or they may vanish.", "The electrons with a U may settle in several states, and this is the lowest that a search found in this cell."]}, "run_times": {"this_property": ["r²SCAN+U single point with density of states, 2 runs (30 atoms, 60 k-points, 480-point k-mesh for the density of states, spin-polarised): 5.2 to 23 min each on 16 vCPUs (Intel Xeon).", "Of these, the runs added for the analysis of the shells (methods run: r²SCAN+U) used 83 vCPU-minutes.", "Of these, the runs added for the analysis of the band edges (methods run: r²SCAN+U) used 6.1 vCPU-hours.", "A calculation may also rest on runs that weren't added for it."]}}